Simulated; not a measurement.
{"formula": "LaIn2Al", "space_group": "P4/mmm", "property": "relaxed structure and formation energy", "method": {"name": "r²SCAN", "program": "dft", "known_error": "On alloys and other crystals with few anions or none in our tests, it missed measured formation enthalpies by 0.05 eV per atom and volumes by 1.5% on average. Its competing phases and elements may have used any of our builds. Put on one zero, their energies agreed within 0.13 meV per atom in nine of ten, but about one magnetic run in fifty ended in another state."}, "notes": ["A learned potential took the relaxation's first steps, and DFT finished it. No distortion of lower symmetry was looked for, except any that an order of spins or orbitals brings, so the crystal may be unstable against one.", "The hull is built from a list of measured and predicted phases of these elements, in the same method. Most of those were relaxed by a learned potential and then loosely by DFT, which in a few left the potential's cell as it was.", "The states at the Fermi level are averaged over about 0.1 eV.", "The formation energy is relative to double hcp La, tetragonal In and fcc Al.", "Our list of phases has no other structure of this formula, so none was compared."], "structure": {"cell": {"a": 4.639, "c": 4.727}, "sites": [["La", "1a", 0, 0, 0], ["In", "2e", 0, 0.5, 0.5], ["Al", "1c", 0.5, 0.5, 0]], "relaxed_in": "r²SCAN", "before_relaxation": {"source": "a calculated one from the Alexandria database", "space_group": "P4/mmm", "cell": {"a": 4.645, "c": 4.755}, "sites": [["La", "1a", 0, 0, 0], ["In", "2e", 0, 0.5, 0.5], ["Al", "1c", 0.5, 0.5, 0]]}}, "values": {"formation_energy_eV_per_atom": -0.46, "energy_above_hull_meV_per_atom": 99, "cohesive_energy_eV_per_atom": 3.54, "band_gap_eV": 0.0, "states_at_fermi_level_per_eV_per_atom": 0.54, "unenhanced_sommerfeld_coefficient_mJ_per_K2_per_mol_of_atoms": 1.28, "density_g_per_cm3": 6.46, "volume_Å3_per_atom": 25.43, "magnetic_order": "none", "dimensions_of_bonding": 3, "is_polar": false, "nearest_neighbours_Å": {"In–In": 3.28, "La–Al": 3.28}, "neighbours": {"La": "4 Al at 3.28 Å and 8 In at 3.31 Å [cuboctahedron]", "In": "4 In at 3.28 Å, 4 La at 3.31 Å and 4 Al at 3.31 Å [cuboctahedron]", "Al": "4 La at 3.28 Å and 8 In at 3.31 Å [cuboctahedron]"}, "lowest_mixture_of_other_formulas": [{"formula": "LaIn3", "space_group": "P6_3/mmc", "share_of_atoms": 0.667, "formation_energy_eV_per_atom": -0.598, "structure_is_by_analogy": true}, {"formula": "LaAl3", "space_group": "P6_3/mmc", "share_of_atoms": 0.333, "formation_energy_eV_per_atom": -0.481, "structure_is_from": "the Materials Project"}], "energy_above_that_mixture_meV_per_atom": 99}, "notes_on_the_results": {"notes": ["No lower state came from starting with parallel or opposed spins."]}, "run_times": {"relaxation_and_ground_state": ["The learned potential PET-MAD, first guess at the structure, which DFT may not use (4 atoms): 16 s on 4 vCPUs (Intel Xeon).", "r²SCAN single point, 12 runs: from 5 s (4 atoms, 320 k-points, light settings) to 13 s (8 atoms, 192 k-points, spin-polarised, light settings) on 4 vCPUs (Intel Xeon), summing to 96 s.", "r²SCAN relaxation (4 atoms, 360 k-points, 5 steps): 9 s on 4 vCPUs (Intel Xeon).", "r²SCAN relaxation (4 atoms, 1,960 k-points, 5 steps): 12 s on 16 vCPUs (AMD EPYC).", "r²SCAN single point with band energies (4 atoms, 432 k-points, bands at 209 k-points): 10 s on 4 vCPUs (Intel Xeon).", "Together these used 12 vCPU-minutes."]}}